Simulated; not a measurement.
{"formula": "Pd7Zn", "space_group": "I4/mmm", "property": "orbital make-up of the electronic states", "method": {"name": "r²SCAN, with Löwdin's projections of the states", "program": "our DFT code", "known_error": "In our tests on 61 crystals, our DFT code and VASP agreed within 0.05 eV on a centre and 1 point on a share nine times in ten, but another choice of orbitals often changes a share by 10 to 60% of itself, and typically moves a centre by 0.1 eV, or by 0.3 for an early metal's d and 0.7 for a metal's p."}, "notes": ["Our DFT code projects the states on free atoms' orbitals, made orthogonal by Löwdin's method, and our own script averages over energy, so counts and shares are approximate.", "A shell's centre is the mean energy of the middle 80% of its filled states, over all its element's atoms, and its marks are the means around their 10% and 90% points. Its count includes its share of the bonds, so a formally empty shell has one too.", "In our tests against measurement (in arXiv:1505.05245 and arXiv:2007.11150), r²SCAN put the d states of Zn and Cd 1.6 to 3.2 eV too high.", "Energies are from the Fermi level, and states are counted down to −12 eV, or −17 for Zn 3d. A shell may have gaps between its marks, so its centre is a mean and needn't be a level. Weight in a distant band can pull a mark far out, and the centre too.", "Densities of states are of both spins, and are converged to about 5%, except beside narrow peaks and in dips. Those at the Fermi level are averaged over about 0.1 eV, so beside a steep edge they take in its tail.", "The rest of the states lies in shells that aren't named, such as most elements' outer s, or in no orbital, as between the atoms. Most metals' empty p shells aren't projected on, so their neighbours' counts and shares take in part of that weight."], "values": {"filled_shells": {"Pd 4d": {"electrons_per_atom": 9.3, "centre_eV": -2.55, "lower_mark_eV": -4.6, "upper_mark_eV": -0.6}, "Zn 3d": {"electrons_per_atom": 10.0, "centre_eV": -6.94, "lower_mark_eV": -7.0, "upper_mark_eV": -6.3}}, "states_at_the_fermi_level_per_eV_per_atom": 1.25, "mean_states_per_eV_per_atom_in_ranges_from_the_fermi_level": {"−1.5 to 0 eV": 1.68, "−0.3 to 0 eV": 1.52, "0 to 0.3 eV": 0.92, "0 to 1.5 eV": 0.38}, "shares_at_the_fermi_level_percent": {"Pd 4d": 92, "the rest": 7}, "states_at_the_fermi_level_per_eV_per_atom_of_its_element": {"Pd 4d": 1.32, "Zn 3d": 0.01}}, "structure": {"cell": {"a": 3.885, "c": 15.577}, "sites": [["Pd", "2a", 0, 0, 0], ["Pd", "4e", 0, 0, 0.2492], ["Pd", "8g", 0, 0.5, 0.1219], ["Zn", "2b", 0, 0, 0.5]], "relaxed_in": "r²SCAN", "starting_structure": "a calculated one from the Alexandria database"}, "ground_state": {"method": "r²SCAN", "program": "our DFT code", "energy_above_hull_meV_per_atom": 6, "magnetic_order": "none"}, "notes_on_the_results": {"notes": ["Within 1.5 eV of the Fermi level the density of states, per eV and atom and averaged over about 0.1 eV, is highest (1.91) at −1.40 eV. Within 1.5 eV of the Fermi level it is lowest (0.17) at +0.90 eV."]}, "run_times": {"this_property": ["Our DFT code, r²SCAN single point with density of states (8 atoms, 10×10×10 k-mesh, 17×17×17 k-mesh for the density of states): 24 s on 16 vCPUs (AMD EPYC)."]}}